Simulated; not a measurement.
{"formula": "CuInTe2", "space_group": "I-42d", "property": "the elastic constants, and the bulk, shear and Young's moduli", "method": {"name": "small strains, starting from the crystal as relaxed in PBE+D3", "program": "our DFT code", "run_in": "PBE+D3", "as_run": ["Our DFT code strained the relaxed crystal, in PBE+D3."], "in_general": "The cell is strained slightly along each independent direction, its atoms are relaxed, and the elastic constants are read from the stresses, in the ground state's own method and magnetic order. The moduli are Hill's means for a dense polycrystal at 0 K. They say how a perfect crystal gives at first, and nothing of when it yields or breaks. Our DFT code, VASP or ABINIT gives the forces and stresses, and our own scripts fit the constants to them. Outside our DFT code they also relax the atoms, and they correct VASP's stress for its cutoff."}, "notes": ["Our DFT code strained the relaxed crystal, in PBE+D3."], "values": {"bulk_modulus_in_GPa": 49, "shear_modulus_in_GPa": 20, "Young's_modulus_in_GPa": 52}, "structure": {"cell": {"a": 6.202, "c": 12.433}, "sites": [["Cu", "4a", 0, 0, 0], ["In", "4b", 0, 0, 0.5], ["Te", "8d", 0.214, 0.25, 0.125]], "relaxed_in": "PBE+D3", "starting_structure": "a measured one from the Crystallography Open Database"}, "notes_on_the_results": {"notes": ["Elastic constants in GPa (atoms relaxed under strains of about 2%, x along a and y in the plane of a and b): C₁₁ = 65.3, C₁₂ = 41.9, C₁₃ = 41.1, C₃₃ = 64.8, C₄₄ = 27.3, C₆₆ = 27.8.", "A polycrystal, by Hill's mean: bulk modulus 49.3 GPa, shear modulus 19.6 GPa, Young's modulus 51.9 GPa, Poisson's ratio 0.32."]}, "run_times": {"this_calculation": ["Our DFT code, PBE+D3 relaxation in a fixed cell for the elastic constants, 4 runs (8 atoms, 11×11×11 k-mesh): from 82 s (6 steps) to 5.9 min (5 steps) on 16 vCPUs, summing to 15 min."]}}